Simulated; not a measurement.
{"series": "Crystals in Pm-3m with 1 La and 3 X in the primitive cell: Hall coefficients", "what_changes": "the element X, and at times its site or the structure's type", "about": "These values are gathered from the members' own records, and the series may have further members that aren't given here. A pair of members is compared in the methods that have both. The methods disagree on it if two put it in opposite orders, each by more than any stated margin, and it's otherwise too close to tell if one is within that margin. Signs are counted likewise. A percentage is null where the mean size is within the margin. Agreement between methods doesn't show that they're right.", "quantities": [{"quantity": "the mean weak-field Hall coefficient at 295 K, for equal mean free paths, in 1e-10 m³/C", "methods_and_checks": ["Plane-wave PAW DFT, on perfect crystals at zero pressure, some of which may really be disordered, or stable only at another pressure or temperature. The main method is r²SCAN. Every method takes the main one's 0 K lattice. The transport is semiclassical, and the scattering isn't calculated: all states are assumed to have equal paths. The mean is a third of the Hall tensor's trace, and is negative for electrons. Our Hall coefficients missed their lab check, which was fixed beforehand for equal paths. In 15 nonmagnetic compounds at room temperature, two of them silicides and none an aluminide, the main method's differed from the measured ones by a median 59%, with one sign wrong, and 5 of 14 elements' signs were wrong too. For equal times the compounds' differed by 57%, with no sign wrong. With the phonons' own scattering they differed by 39%, with no sign wrong, in the 14 that gave a value. Most of the measurements are of films or were read off figures, and three doubtful ones were left out. Other studies of three of our worst misses, which we looked for only afterwards, differ from those used by up to tenfold and lie nearer to ours, so these figures may overstate our errors up to twofold."], "members": [{"member": "LaPd3 (Pm-3m)", "r²SCAN": 1.19, "PBEsol": 1.2, "LAK": 1.23, "HSE06": 1.24, "r²SCAN with spin–orbit coupling": 1.18}, {"member": "LaIn3 (Pm-3m)", "note": "The mean Hall coefficient's sign depends on the scattering: r²SCAN's for equal paths is the opposite of that for equal times and the phonons' own scattering in r²SCAN, PBEsol and RPBE, and so may be wrong. In r²SCAN its bands' parts of the mean Hall coefficient for equal paths nearly cancel, so unequal scattering could change even its sign. In r²SCAN, LAK, HSE06 and r²SCAN with spin–orbit coupling the Hall tensor's terms change sharply with energy, which our row of energies may not resolve, so at 295 K it may be 10% off or more.", "r²SCAN": 0.249, "PBEsol": 0.968, "LAK": -0.642, "HSE06": 0.059, "r²SCAN with spin–orbit coupling": 0.503}, {"member": "LaSn3 (Pm-3m)", "r²SCAN": -0.887, "PBEsol": -0.241, "LAK": -0.86, "HSE06": -0.692, "r²SCAN with spin–orbit coupling": 0.786}, {"member": "LaTl3 (Pm-3m)", "note": "In HSE06 the program warned of a possible lower state, with a gap or unpaired spins, though true metals can get that warning too. None was searched for. The mean Hall coefficient's sign depends on the scattering: r²SCAN's for equal paths is the opposite of that for equal times and the phonons' own scattering in r²SCAN, PBEsol and RPBE, and so may be wrong. In r²SCAN its bands' parts of the mean Hall coefficient for equal paths nearly cancel, so unequal scattering could change even its sign.", "r²SCAN": 1.12, "PBEsol": 1.06, "LAK": 1.3, "HSE06": 1.59, "r²SCAN with spin–orbit coupling": 2.55}, {"member": "LaPb3 (Pm-3m)", "note": "The mean Hall coefficient's sign depends on the scattering: r²SCAN's for equal paths is the opposite of that for equal times and the phonons' own scattering in r²SCAN, and so may be wrong.", "r²SCAN": 0.788, "PBEsol": 1.28, "LAK": 0.74, "HSE06": 1.35, "r²SCAN with spin–orbit coupling": 6.51}], "agreement": {"margin": 0.05, "all methods": {"on_each_member's_sign": {"agree": 3, "disagree": 2}, "on_each_pair's_order": {"agree": 6, "disagree": 4}}, "PBEsol against r²SCAN": {"on_each_member's_sign": {"agree": 5, "disagree": 0}, "on_each_pair's_order": {"agree": 8, "disagree": 2}, "mean_difference": 0.361, "mean_absolute_difference_as_percent_of_the_mean_size": 45.5, "mean_absolute_difference_in_changes_between_members_as_percent_of_their_mean_size": 43.7}, "LAK against r²SCAN": {"on_each_member's_sign": {"agree": 4, "disagree": 1}, "on_each_pair's_order": {"agree": 9, "disagree": 1}, "mean_difference": -0.138, "mean_absolute_difference_as_percent_of_the_mean_size": 28.0, "mean_absolute_difference_in_changes_between_members_as_percent_of_their_mean_size": 44.4}, "HSE06 against r²SCAN": {"on_each_member's_sign": {"agree": 5, "disagree": 0}, "on_each_pair's_order": {"agree": 8, "disagree": 2}, "mean_difference": 0.217, "mean_absolute_difference_as_percent_of_the_mean_size": 34.6, "mean_absolute_difference_in_changes_between_members_as_percent_of_their_mean_size": 38.3}, "r²SCAN with spin–orbit coupling against r²SCAN": {"on_each_member's_sign": {"agree": 4, "disagree": 1}, "on_each_pair's_order": {"agree": 6, "disagree": 4}, "mean_difference": 1.81, "mean_absolute_difference_as_percent_of_the_mean_size": 214.7, "mean_absolute_difference_in_changes_between_members_as_percent_of_their_mean_size": 256.4}}}, {"quantity": "the mean weak-field Hall coefficient at 295 K, for equal relaxation times, in 1e-10 m³/C", "methods_and_checks": ["Plane-wave PAW DFT, on perfect crystals at zero pressure, some of which may really be disordered, or stable only at another pressure or temperature. The main method is r²SCAN. Every method takes the main one's 0 K lattice. The transport is semiclassical, and the scattering isn't calculated: all states are assumed to have equal times. The mean is a third of the Hall tensor's trace, and is negative for electrons. Our Hall coefficients missed their lab check, which was fixed beforehand for equal paths. In 15 nonmagnetic compounds at room temperature, two of them silicides and none an aluminide, the main method's differed from the measured ones by a median 59%, with one sign wrong, and 5 of 14 elements' signs were wrong too. For equal times the compounds' differed by 57%, with no sign wrong. With the phonons' own scattering they differed by 39%, with no sign wrong, in the 14 that gave a value. Most of the measurements are of films or were read off figures, and three doubtful ones were left out. Other studies of three of our worst misses, which we looked for only afterwards, differ from those used by up to tenfold and lie nearer to ours, so these figures may overstate our errors up to twofold."], "members": [{"member": "LaPd3 (Pm-3m)", "r²SCAN": 0.77, "PBEsol": 0.839, "LAK": 0.925, "HSE06": 0.886, "r²SCAN with spin–orbit coupling": 0.764}, {"member": "LaIn3 (Pm-3m)", "note": "The mean Hall coefficient's sign depends on the scattering: r²SCAN's for equal paths is the opposite of that for equal times and the phonons' own scattering in r²SCAN, PBEsol and RPBE, and so may be wrong. In r²SCAN its bands' parts of the mean Hall coefficient for equal paths nearly cancel, so unequal scattering could change even its sign. In r²SCAN, LAK, HSE06 and r²SCAN with spin–orbit coupling the Hall tensor's terms change sharply with energy, which our row of energies may not resolve, so at 295 K it may be 10% off or more.", "r²SCAN": -3.26, "PBEsol": -3.03, "LAK": -3.48, "HSE06": -3.29, "r²SCAN with spin–orbit coupling": -3.41}, {"member": "LaSn3 (Pm-3m)", "r²SCAN": -0.578, "PBEsol": -0.284, "LAK": -0.574, "HSE06": -0.389, "r²SCAN with spin–orbit coupling": 0.402}, {"member": "LaTl3 (Pm-3m)", "note": "In HSE06 the program warned of a possible lower state, with a gap or unpaired spins, though true metals can get that warning too. None was searched for. The mean Hall coefficient's sign depends on the scattering: r²SCAN's for equal paths is the opposite of that for equal times and the phonons' own scattering in r²SCAN, PBEsol and RPBE, and so may be wrong. In r²SCAN its bands' parts of the mean Hall coefficient for equal paths nearly cancel, so unequal scattering could change even its sign.", "r²SCAN": -3.22, "PBEsol": -3.26, "LAK": -3.14, "HSE06": -3.04, "r²SCAN with spin–orbit coupling": -4.79}, {"member": "LaPb3 (Pm-3m)", "note": "The mean Hall coefficient's sign depends on the scattering: r²SCAN's for equal paths is the opposite of that for equal times and the phonons' own scattering in r²SCAN, and so may be wrong.", "r²SCAN": -0.192, "PBEsol": -0.023, "LAK": -0.187, "HSE06": 0.106, "r²SCAN with spin–orbit coupling": 3.81}], "agreement": {"margin": 0.05, "all methods": {"on_each_member's_sign": {"agree": 3, "disagree": 2}, "on_each_pair's_order": {"agree": 8, "disagree": 2}}, "PBEsol against r²SCAN": {"on_each_member's_sign": {"agree": 4, "disagree": 0, "too_close_to_tell": 1}, "on_each_pair's_order": {"agree": 9, "disagree": 0, "too_close_to_tell": 1}, "mean_difference": 0.144, "mean_absolute_difference_as_percent_of_the_mean_size": 10.0, "mean_absolute_difference_in_changes_between_members_as_percent_of_their_mean_size": 7.5}, "LAK against r²SCAN": {"on_each_member's_sign": {"agree": 5, "disagree": 0}, "on_each_pair's_order": {"agree": 9, "disagree": 0, "too_close_to_tell": 1}, "mean_difference": 0.0048, "mean_absolute_difference_as_percent_of_the_mean_size": 5.8, "mean_absolute_difference_in_changes_between_members_as_percent_of_their_mean_size": 7.4}, "HSE06 against r²SCAN": {"on_each_member's_sign": {"agree": 4, "disagree": 1}, "on_each_pair's_order": {"agree": 9, "disagree": 0, "too_close_to_tell": 1}, "mean_difference": 0.151, "mean_absolute_difference_as_percent_of_the_mean_size": 10.1, "mean_absolute_difference_in_changes_between_members_as_percent_of_their_mean_size": 6.6}, "r²SCAN with spin–orbit coupling against r²SCAN": {"on_each_member's_sign": {"agree": 3, "disagree": 2}, "on_each_pair's_order": {"agree": 8, "disagree": 1, "too_close_to_tell": 1}, "mean_difference": 0.651, "mean_absolute_difference_as_percent_of_the_mean_size": 83.6, "mean_absolute_difference_in_changes_between_members_as_percent_of_their_mean_size": 110.7}}}, {"quantity": "the mean weak-field Hall coefficient at 295 K, for the phonons' own scattering, in 1e-10 m³/C", "methods_and_checks": ["Plane-wave PAW DFT, on perfect crystals at zero pressure, some of which may really be disordered, or stable only at another pressure or temperature. The main method is r²SCAN. The linearised Boltzmann equation was solved at 295 K, at each functional's own 0 K lattice and without spin–orbit coupling, with harmonic phonons and their couplings from density-functional perturbation theory. It leaves out thermal expansion, anharmonicity, defects and all other scattering. The mean is a third of the Hall tensor's trace, and is negative for electrons. Our Hall coefficients missed their lab check, which was fixed beforehand for equal paths. In 15 nonmagnetic compounds at room temperature, two of them silicides and none an aluminide, the main method's differed from the measured ones by a median 59%, with one sign wrong, and 5 of 14 elements' signs were wrong too. For equal times the compounds' differed by 57%, with no sign wrong. With the phonons' own scattering they differed by 39%, with no sign wrong, in the 14 that gave a value. Most of the measurements are of films or were read off figures, and three doubtful ones were left out. Other studies of three of our worst misses, which we looked for only afterwards, differ from those used by up to tenfold and lie nearer to ours, so these figures may overstate our errors up to twofold."], "members": [{"member": "LaPd3 (Pm-3m)", "r²SCAN": 1.69, "PBEsol": 1.18, "RPBE": 1.91}, {"member": "LaIn3 (Pm-3m)", "r²SCAN": -2.92, "PBEsol": -2.58, "RPBE": -2.65}, {"member": "LaSn3 (Pm-3m)", "note": "In r²SCAN, PBEsol and RPBE the program puts the Hall tensor's numerical error at over 5%.", "r²SCAN": -0.249, "PBEsol": -0.039, "RPBE": -0.05}, {"member": "LaTl3 (Pm-3m)", "note": "In HSE06 the program warned of a possible lower state, with a gap or unpaired spins, though true metals can get that warning too. None was searched for.", "r²SCAN": -3.1, "PBEsol": -2.82, "RPBE": -3.37}, {"member": "LaPb3 (Pm-3m)", "note": "In r²SCAN, PBEsol and RPBE the program puts the Hall tensor's numerical error at over 5%.", "r²SCAN": -0.108, "PBEsol": 0.048, "RPBE": 0.022}], "agreement": {"margin": 0.05, "all methods": {"on_each_member's_sign": {"agree": 3, "disagree": 0, "too_close_to_tell": 2}, "on_each_pair's_order": {"agree": 10, "disagree": 0}}, "PBEsol against r²SCAN": {"on_each_member's_sign": {"agree": 3, "disagree": 0, "too_close_to_tell": 2}, "on_each_pair's_order": {"agree": 10, "disagree": 0}, "mean_difference": 0.0952, "mean_absolute_difference_as_percent_of_the_mean_size": 18.5, "mean_absolute_difference_in_changes_between_members_as_percent_of_their_mean_size": 14.7}, "RPBE against r²SCAN": {"on_each_member's_sign": {"agree": 3, "disagree": 0, "too_close_to_tell": 2}, "on_each_pair's_order": {"agree": 10, "disagree": 0}, "mean_difference": 0.11, "mean_absolute_difference_as_percent_of_the_mean_size": 13.5, "mean_absolute_difference_in_changes_between_members_as_percent_of_their_mean_size": 9.4}}}, {"quantity": "the transverse magnetoresistance at 295 K, in 10 T and for a path of 10 nm, in %", "methods_and_checks": ["Plane-wave PAW DFT, on perfect crystals at zero pressure, some of which may really be disordered, or stable only at another pressure or temperature. The main method is r²SCAN. Every method takes the main one's 0 K lattice. The transport is semiclassical, and the scattering isn't calculated: all states are assumed to have equal paths. It's a mean over three axes at right angles, and has no lab check."], "members": [{"member": "LaPd3 (Pm-3m)", "r²SCAN": 0.18, "PBEsol": 0.18, "LAK": 0.17, "HSE06": 0.17, "r²SCAN with spin–orbit coupling": 0.18}, {"member": "LaIn3 (Pm-3m)", "r²SCAN": 2.0, "PBEsol": 2.3, "LAK": 1.7, "HSE06": 2.0, "r²SCAN with spin–orbit coupling": 2.0}, {"member": "LaSn3 (Pm-3m)", "r²SCAN": 2.3, "PBEsol": 2.7, "LAK": 2.2, "HSE06": 2.5, "r²SCAN with spin–orbit coupling": 2.0}, {"member": "LaTl3 (Pm-3m)", "note": "In HSE06 the program warned of a possible lower state, with a gap or unpaired spins, though true metals can get that warning too. None was searched for.", "r²SCAN": 3.8, "PBEsol": 3.7, "LAK": 3.9, "HSE06": 3.8, "r²SCAN with spin–orbit coupling": 2.5}, {"member": "LaPb3 (Pm-3m)", "r²SCAN": 2.9, "PBEsol": 2.9, "LAK": 2.8, "HSE06": 2.8, "r²SCAN with spin–orbit coupling": 1.4}], "agreement": {"margin": 0.01, "all methods": {"on_each_member's_sign": {"agree": 5, "disagree": 0}, "on_each_pair's_order": {"agree": 7, "disagree": 2, "too_close_to_tell": 1}}, "PBEsol against r²SCAN": {"on_each_member's_sign": {"agree": 5, "disagree": 0}, "on_each_pair's_order": {"agree": 10, "disagree": 0}, "mean_difference": 0.12, "mean_absolute_difference_as_percent_of_the_mean_size": 7.2, "mean_absolute_difference_in_changes_between_members_as_percent_of_their_mean_size": 16.0}, "LAK against r²SCAN": {"on_each_member's_sign": {"agree": 5, "disagree": 0}, "on_each_pair's_order": {"agree": 10, "disagree": 0}, "mean_difference": -0.082, "mean_absolute_difference_as_percent_of_the_mean_size": 5.5, "mean_absolute_difference_in_changes_between_members_as_percent_of_their_mean_size": 10.9}, "HSE06 against r²SCAN": {"on_each_member's_sign": {"agree": 5, "disagree": 0}, "on_each_pair's_order": {"agree": 10, "disagree": 0}, "mean_difference": 0.018, "mean_absolute_difference_as_percent_of_the_mean_size": 2.8, "mean_absolute_difference_in_changes_between_members_as_percent_of_their_mean_size": 7.5}, "r²SCAN with spin–orbit coupling against r²SCAN": {"on_each_member's_sign": {"agree": 5, "disagree": 0}, "on_each_pair's_order": {"agree": 7, "disagree": 2, "too_close_to_tell": 1}, "mean_difference": -0.62, "mean_absolute_difference_as_percent_of_the_mean_size": 27.7, "mean_absolute_difference_in_changes_between_members_as_percent_of_their_mean_size": 52.8}}}]}